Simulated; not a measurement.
{"formula": "Ti3ZnC2", "space_group": "P6_3/mmc", "property": "relaxed structure and formation energy", "method": {"name": "r²SCAN", "program": "our DFT code", "known_error": "On alloys and other crystals with few anions or none in our tests, it missed measured formation enthalpies by 0.05 eV per atom and volumes by 1.5% on average. Its competing phases and elements may have used any of our builds. Put on one zero, their energies agreed within 0.13 meV per atom in nine of ten, but about one magnetic run in fifty ended in another state."}, "notes": ["A learned potential took the relaxation's first steps, and DFT finished it. No distortion of lower symmetry was looked for, except any that an order of spins or orbitals brings, so the crystal may be unstable against one.", "The hull is built from a list of measured and predicted phases of these elements, in the same method. Most of those were relaxed by a learned potential and then loosely by DFT, which in a few left the potential's cell as it was.", "In our tests the cohesive energies of 22 transition metals missed by 0.4 eV per atom on average, and a compound carries its elements' errors in proportion.", "The states at the Fermi level are averaged over about 0.1 eV.", "A label such as Ti1 counts that element's sites, in the structure's order.", "The formation energy is relative to ω-Ti (lower in r²SCAN than its usual form), hcp Zn and graphite.", "Our list of phases has no other structure of this formula, so none was compared."], "values": {"formation_energy_eV_per_atom": -0.773, "energy_above_hull_meV_per_atom": 31, "cohesive_energy_eV_per_atom": 5.9, "band_gap_eV": 0.0, "states_at_fermi_level_per_eV_per_atom": 0.33, "unenhanced_sommerfeld_coefficient_mJ_per_K2_per_mol_of_atoms": 0.77, "density_g_per_cm3": 5.14, "volume_Å3_per_atom": 12.56, "magnetic_order": "none", "dimensions_of_bonding": 3, "is_polar": false, "nearest_neighbours_Å": {"Ti–C": 2.07, "Ti–Zn": 2.87}, "neighbours": {"Ti1": "6 C at 2.20 Å and 12 Ti (6 at 2.96 and 6 at 3.06 Å) [TiC₆ octahedron]", "Ti2": "3 C at 2.07 Å, 3 Zn at 2.87 Å and 9 Ti (3 at 2.96 and 6 at 3.06 Å)", "Zn": "6 Ti at 2.87 Å and 6 Zn at 3.06 Å [anticuboctahedron]", "C": "6 Ti (3 at 2.07 and 3 at 2.20 Å) [CTi₆ octahedron, angles 88 to 95°]"}, "lowest_mixture_of_other_formulas": [{"formula": "Ti6C5", "space_group": "C2/m", "share_of_atoms": 0.611, "formation_energy_eV_per_atom": -0.984, "structure_is_from": "Alexandria"}, {"formula": "Ti3Zn3C", "space_group": "Fd-3m", "share_of_atoms": 0.389, "formation_energy_eV_per_atom": -0.521, "structure_is_from": "the Materials Project"}], "energy_above_that_mixture_meV_per_atom": 31}, "structure": {"cell": {"a": 3.064, "c": 18.532}, "sites": [["Ti", "2a", 0, 0, 0], ["Ti", "4f", "1/3", "2/3", 0.1282], ["Zn", "2b", 0, 0, 0.25], ["C", "4f", "1/3", "2/3", 0.5701]], "relaxed_in": "r²SCAN", "before_relaxation": {"source": "a calculated one, made by putting other elements into a structure from the Materials Project or the Crystallography Open Database and relaxing it with the learned potential PET-OMat", "space_group": "P6_3/mmc", "cell": {"a": 3.074, "c": 18.607}, "sites": [["Ti", "2a", 0, 0, 0], ["Ti", "4f", "1/3", "2/3", 0.1275], ["Zn", "2b", 0, 0, 0.25], ["C", "4f", "1/3", "2/3", 0.5696]]}}, "repeats": [{"of": "relaxation and ground state", "report": ["VASP relaxed Ti₃ZnC₂ again in r²SCAN, from our DFT code's structure but with its own starting spins, with VASP's own PAW files and energies of the elements. Our DFT code's values are in brackets.", "It has space group P6_3/mmc, with a = 3.065 Å (3.064 Å), c = 18.521 Å (18.532 Å), and no atom shifted by more than 0.003 Å within the cell.", "Formation energy: −0.775 eV per atom (−0.773).", "Volume: 12.56 Å³ per atom (12.56).", "Gap: 0.00 eV (0.00)."], "run_times": {"this_calculation": ["The learned potential PET-OMat, finite-difference Hessian to precondition DFT's relaxation (12 atoms): 12 s on 4 vCPUs (AMD EPYC)."]}}], "notes_on_the_results": {"notes": ["Through its 6 C, Ti1 shares edges with 12 Ti, and corners with 6 Ti (Ti–C–Ti 175°). Through its 3 C, Ti2 shares edges with 3 Ti, and corners with 9 Ti (Ti–C–Ti 95 to 175°). That count leaves out Zn.", "No lower state came from starting with parallel or opposed spins."]}, "run_times": {"relaxation_and_ground_state": ["The learned potential PET-MAD, first guess at the structure, which DFT may not use (12 atoms): 15 s on 4 vCPUs (AMD EPYC).", "Our DFT code, r²SCAN single point, 9 runs (12 atoms): from 9 s (768 k-points) to 17 s (288 k-points, spin-polarised, light settings) on 4 vCPUs, summing to 1.9 min.", "Our DFT code, r²SCAN single point, 2 runs (24 atoms, 144 k-points, spin-polarised, light settings): 31 s each on 16 vCPUs (Intel Xeon).", "Our DFT code, r²SCAN relaxation (12 atoms, 288 k-points, 6 steps): 31 s on 4 vCPUs (Intel Xeon Platinum 8259CL).", "Our DFT code, r²SCAN single point with band energies (12 atoms, 507 k-points, bands at 153 k-points): 21 s on 4 vCPUs (Intel Xeon Platinum 8488C).", "Together these used 28 vCPU-minutes."]}}